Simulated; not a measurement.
{"formula": "KBS4O12Cl4", "space_group": "Cc", "property": "infrared spectrum", "method": {"name": "r²SCAN, from the harmonic vibrations at Γ and the Born charges", "program": "dft", "known_error": "In our tests of r²SCAN on 200 measured infrared and Raman lines of 41 crystals, half of the frequencies were within 1.6% and nine in ten within 7%, soft ones worst, but no intensity was compared with a measurement."}, "notes": ["By symmetry, the optical modes are 64A′ + 65A″, seen in both Raman and infrared spectra.", "Only a few kinds of bond are examined in naming a mode's motion, so it may also stretch others.", "The lines are at their harmonic, transverse frequencies, and a negative one is imaginary. Stability away from Γ wasn't calculated. Intensities are areas, averaged over directions and for a mole of the formula as it's written. A relative one has the largest as 100. Brackets give the direction of the field that is absorbed. Only the main shares of the kinetic energy are given.", "The remaining notes are on the crystal's structure and ground state.", "The gap in r²SCAN is typically 20 to 30% too narrow, by our tests."], "caution": "Some of these results are doubtful; see the notes after them.", "structure": {"cell": {"a": 8.198, "b": 20.375, "c": 10.547, "beta": 108.9}, "sites": [["K", "4a", 0.0039, 0.0834, 0.0042], ["B", "4a", 0.0678, 0.3792, 0.9044], ["S", "4a", 0.1638, 0.3514, 0.6902], ["S", "4a", 0.3415, 0.0204, 0.3581], ["S", "4a", 0.3576, 0.4082, 0.1045], ["S", "4a", 0.4071, 0.2242, 0.4675], ["Cl", "4a", 0.0695, 0.1461, 0.6269], ["Cl", "4a", 0.1645, 0.246, 0.3521], ["Cl", "4a", 0.4298, 0.1751, 0.0608], ["Cl", "4a", 0.4723, 0.0465, 0.7881], ["O", "4a", 0.1126, 0.3986, 0.7859], ["O", "4a", 0.2183, 0.3608, 0.0199], ["O", "4a", 0.235, 0.0565, 0.2457], ["O", "4a", 0.2439, 0.2936, 0.7576], ["O", "4a", 0.2652, 0.0136, 0.9428], ["O", "4a", 0.2453, 0.39, 0.6153], ["O", "4a", 0.3407, 0.4155, 0.2343], ["O", "4a", 0.3687, 0.4652, 0.029], ["O", "4a", 0.4004, 0.1895, 0.5829], ["O", "4a", 0.4555, 0.1782, 0.3689], ["O", "4a", 0.4866, 0.064, 0.4475], ["O", "4a", 0.5045, 0.2835, 0.4829]], "relaxed_in": "r²SCAN", "starting_structure": "a calculated one from the Materials Project"}, "values": {"infrared_active_lines": 129, "strongest_line_cm-1": 935, "its_intensity_km_per_mol": 1275, "total_intensity_km_per_mol": 10331, "highest_polar_longitudinal_frequency_cm-1": 1419, "lines": [{"frequency_cm-1": -8, "symmetry": "A″ (∥ b)", "relative_intensity": 0, "raman_active": true, "kinetic_energy": "Cl 60%, O 28%", "motion": "turns BS₄O₁₂Cl₄ groups"}, {"frequency_cm-1": 14, "symmetry": "A′ (⊥ b)", "relative_intensity": 0, "raman_active": true, "kinetic_energy": "Cl 65%, O 29%", "motion": "bends BS₄O₁₂Cl₄ groups"}, {"frequency_cm-1": 26, "symmetry": "A′ (⊥ b)", "relative_intensity": 0, "raman_active": true, "kinetic_energy": "Cl 45%, O 30%, S 20%", "motion": "turns BS₄O₁₂Cl₄ groups"}, {"frequency_cm-1": 29, "symmetry": "A″ (∥ b)", "relative_intensity": 0, "raman_active": true, "kinetic_energy": "O 44%, Cl 31%, S 17%", "motion": "bends BS₄O₁₂Cl₄ groups"}, {"frequency_cm-1": 30, "symmetry": "A′ (⊥ b)", "relative_intensity": 0, "raman_active": true, "kinetic_energy": "Cl 40%, O 38%, S 20%", "motion": "turns BS₄O₁₂Cl₄ groups"}, {"frequency_cm-1": 32, "symmetry": "A″ (∥ b)", "relative_intensity": 0, "raman_active": true, "kinetic_energy": "O 38%, Cl 38%, S 20%", "motion": "turns BS₄O₁₂Cl₄ groups"}, {"frequency_cm-1": 35, "symmetry": "A″ (∥ b)", "relative_intensity": 0, "raman_active": true, "kinetic_energy": "Cl 43%, O 40%", "motion": "bends BS₄O₁₂Cl₄ groups"}, {"frequency_cm-1": 36, "symmetry": "A′ (⊥ b)", "relative_intensity": 0, "raman_active": true, "kinetic_energy": "Cl 51%, O 37%", "motion": "bends BS₄O₁₂Cl₄ groups"}, {"frequency_cm-1": 38, "symmetry": "A′ (⊥ b)", "relative_intensity": 0, "raman_active": true, "kinetic_energy": "O 46%, Cl 27%, S 24%"}, {"frequency_cm-1": 39, "symmetry": "A″ (∥ b)", "relative_intensity": 0, "raman_active": true, "kinetic_energy": "Cl 46%, O 38%", "motion": "bends BS₄O₁₂Cl₄ groups"}, {"frequency_cm-1": 45, "symmetry": "A″ (∥ b)", "relative_intensity": 0, "raman_active": true, "kinetic_energy": "O 44%, Cl 31%, S 23%"}, {"frequency_cm-1": 45, "symmetry": "A′ (⊥ b)", "relative_intensity": 0, "raman_active": true, "kinetic_energy": "Cl 43%, O 36%, S 20%"}, {"frequency_cm-1": 48, "symmetry": "A″ (∥ b)", "relative_intensity": 0, "raman_active": true, "kinetic_energy": "O 42%, Cl 40%", "motion": "bends BS₄O₁₂Cl₄ groups"}, {"frequency_cm-1": 53, "symmetry": "A′ (⊥ b)", "relative_intensity": 0, "raman_active": true, "kinetic_energy": "O 43%, Cl 42%"}, {"frequency_cm-1": 54, "symmetry": "A″ (∥ b)", "relative_intensity": 0, "raman_active": true, "kinetic_energy": "Cl 52%, O 28%, S 18%"}, {"frequency_cm-1": 55, "symmetry": "A′ (⊥ b)", "relative_intensity": 0, "raman_active": true, "kinetic_energy": "O 57%, Cl 25%", "motion": "bends BS₄O₁₂Cl₄ groups"}, {"frequency_cm-1": 56, "symmetry": "A″ (∥ b)", "relative_intensity": 0, "raman_active": true, "kinetic_energy": "O 47%, Cl 40%", "motion": "bends BS₄O₁₂Cl₄ groups"}, {"frequency_cm-1": 56, "symmetry": "A′ (⊥ b)", "relative_intensity": 0, "raman_active": true, "kinetic_energy": "Cl 49%, O 42%", "motion": "bends BS₄O₁₂Cl₄ groups"}, {"frequency_cm-1": 58, "symmetry": "A″ (∥ b)", "relative_intensity": 0, "raman_active": true, "kinetic_energy": "Cl 45%, O 41%", "motion": "bends BS₄O₁₂Cl₄ groups"}, {"frequency_cm-1": 62, "symmetry": "A′ (⊥ b)", "relative_intensity": 0, "raman_active": true, "kinetic_energy": "Cl 48%, O 42%", "motion": "bends BS₄O₁₂Cl₄ groups"}, {"frequency_cm-1": 63, "symmetry": "A″ (∥ b)", "relative_intensity": 0, "raman_active": true, "kinetic_energy": "O 46%, Cl 46%", "motion": "bends BS₄O₁₂Cl₄ groups"}, {"frequency_cm-1": 67, "symmetry": "A″ (∥ b)", "relative_intensity": 0, "raman_active": true, "kinetic_energy": "Cl 58%, O 33%", "motion": "bends BS₄O₁₂Cl₄ groups"}, {"frequency_cm-1": 67, "symmetry": "A′ (⊥ b)", "relative_intensity": 0, "raman_active": true, "kinetic_energy": "O 45%, Cl 45%", "motion": "bends BS₄O₁₂Cl₄ groups"}, {"frequency_cm-1": 68, "symmetry": "A′ (⊥ b)", "relative_intensity": 0, "raman_active": true, "kinetic_energy": "Cl 52%, O 36%", "motion": "bends BS₄O₁₂Cl₄ groups"}, {"frequency_cm-1": 72, "symmetry": "A″ (∥ b)", "relative_intensity": 0, "raman_active": true, "kinetic_energy": "O 64%, Cl 20%", "motion": "bends BS₄O₁₂Cl₄ groups"}, {"frequency_cm-1": 73, "symmetry": "A′ (⊥ b)", "relative_intensity": 0, "raman_active": true, "kinetic_energy": "O 68%, Cl 16%", "motion": "bends BS₄O₁₂Cl₄ groups"}, {"frequency_cm-1": 77, "symmetry": "A″ (∥ b)", "relative_intensity": 0, "raman_active": true, "kinetic_energy": "O 50%, Cl 32%, S 16%", "motion": "bends BS₄O₁₂Cl₄ groups"}, {"frequency_cm-1": 97, "symmetry": "A″ (∥ b)", "relative_intensity": 0, "raman_active": true, "kinetic_energy": "K 84%"}, {"frequency_cm-1": 100, "symmetry": "A′ (⊥ b)", "relative_intensity": 4, "raman_active": true, "kinetic_energy": "K 85%"}, {"frequency_cm-1": 114, "symmetry": "A′ (⊥ b)", "relative_intensity": 0, "raman_active": true, "kinetic_energy": "K 37%, O 36%, Cl 21%", "motion": "bends BS₄O₁₂Cl₄ groups"}, {"frequency_cm-1": 114, "symmetry": "A″ (∥ b)", "relative_intensity": 0, "raman_active": true, "kinetic_energy": "K 47%, Cl 25%, O 22%"}, {"frequency_cm-1": 123, "symmetry": "A″ (∥ b)", "relative_intensity": 2, "raman_active": true, "kinetic_energy": "O 53%, K 24%", "motion": "bends BS₄O₁₂Cl₄ groups"}, {"frequency_cm-1": 123, "symmetry": "A′ (⊥ b)", "relative_intensity": 2, "raman_active": true, "kinetic_energy": "K 47%, O 28%, Cl 18%"}, {"frequency_cm-1": 127, "symmetry": "A′ (⊥ b)", "relative_intensity": 0, "raman_active": true, "kinetic_energy": "O 43%, Cl 27%, K 21%", "motion": "bends BS₄O₁₂Cl₄ groups"}, {"frequency_cm-1": 131, "symmetry": "A″ (∥ b)", "relative_intensity": 0, "raman_active": true, "kinetic_energy": "O 47%, Cl 27%, K 15%", "motion": "bends BS₄O₁₂Cl₄ groups"}, {"frequency_cm-1": 133, "symmetry": "A′ (⊥ b)", "relative_intensity": 0, "raman_active": true, "kinetic_energy": "O 51%, Cl 26%, S 15%", "motion": "bends BS₄O₁₂Cl₄ groups"}, {"frequency_cm-1": 135, "symmetry": "A″ (∥ b)", "relative_intensity": 1, "raman_active": true, "kinetic_energy": "O 53%, K 21%, S 16%", "motion": "bends BS₄O₁₂Cl₄ groups"}, {"frequency_cm-1": 137, "symmetry": "A″ (∥ b)", "relative_intensity": 0, "raman_active": true, "kinetic_energy": "K 51%, O 24%, Cl 15%"}, {"frequency_cm-1": 146, "symmetry": "A′ (⊥ b)", "relative_intensity": 1, "raman_active": true, "kinetic_energy": "K 46%, O 38%"}, {"frequency_cm-1": 172, "symmetry": "A′ (⊥ b)", "relative_intensity": 0, "raman_active": true, "kinetic_energy": "Cl 42%, O 41%", "motion": "bends BS₄O₁₂Cl₄ groups"}, {"frequency_cm-1": 173, "symmetry": "A″ (∥ b)", "relative_intensity": 0, "raman_active": true, "kinetic_energy": "Cl 42%, O 37%", "motion": "bends BS₄O₁₂Cl₄ groups"}, {"frequency_cm-1": 185, "symmetry": "A′ (⊥ b)", "relative_intensity": 0, "raman_active": true, "kinetic_energy": "O 46%, Cl 30%, S 17%", "motion": "bends BS₄O₁₂Cl₄ groups"}, {"frequency_cm-1": 185, "symmetry": "A″ (∥ b)", "relative_intensity": 0, "raman_active": true, "kinetic_energy": "O 47%, Cl 28%, S 17%", "motion": "bends BS₄O₁₂Cl₄ groups"}, {"frequency_cm-1": 203, "symmetry": "A′ (⊥ b)", "relative_intensity": 0, "raman_active": true, "kinetic_energy": "O 55%, Cl 30%", "motion": "bends BS₄O₁₂Cl₄ groups"}, {"frequency_cm-1": 204, "symmetry": "A″ (∥ b)", "relative_intensity": 0, "raman_active": true, "kinetic_energy": "O 54%, Cl 32%", "motion": "bends BS₄O₁₂Cl₄ groups"}, {"frequency_cm-1": 210, "symmetry": "A″ (∥ b)", "relative_intensity": 0, "raman_active": true, "kinetic_energy": "O 66%, Cl 17%", "motion": "bends BS₄O₁₂Cl₄ groups"}, {"frequency_cm-1": 212, "symmetry": "A′ (⊥ b)", "relative_intensity": 0, "raman_active": true, "kinetic_energy": "O 65%, Cl 16%", "motion": "bends BS₄O₁₂Cl₄ groups"}, {"frequency_cm-1": 258, "symmetry": "A′ (⊥ b)", "relative_intensity": 0, "raman_active": true, "kinetic_energy": "O 88%", "motion": "bends BS₄O₁₂Cl₄ groups"}, {"frequency_cm-1": 260, "symmetry": "A″ (∥ b)", "relative_intensity": 0, "raman_active": true, "kinetic_energy": "O 88%", "motion": "bends BS₄O₁₂Cl₄ groups"}, {"frequency_cm-1": 271, "symmetry": "A″ (∥ b)", "relative_intensity": 0, "raman_active": true, "kinetic_energy": "O 86%", "motion": "bends BS₄O₁₂Cl₄ groups"}, {"frequency_cm-1": 273, "symmetry": "A′ (⊥ b)", "relative_intensity": 0, "raman_active": true, "kinetic_energy": "O 86%", "motion": "bends BS₄O₁₂Cl₄ groups"}, {"frequency_cm-1": 306, "symmetry": "A′ (⊥ b)", "relative_intensity": 0, "raman_active": true, "kinetic_energy": "O 77%, Cl 18%", "motion": "bends BS₄O₁₂Cl₄ groups"}, {"frequency_cm-1": 307, "symmetry": "A″ (∥ b)", "relative_intensity": 0, "raman_active": true, "kinetic_energy": "O 77%, Cl 17%", "motion": "bends BS₄O₁₂Cl₄ groups"}, {"frequency_cm-1": 310, "symmetry": "A′ (⊥ b)", "relative_intensity": 0, "raman_active": true, "kinetic_energy": "O 77%, Cl 17%", "motion": "bends BS₄O₁₂Cl₄ groups"}, {"frequency_cm-1": 311, "symmetry": "A″ (∥ b)", "relative_intensity": 0, "raman_active": true, "kinetic_energy": "O 78%, Cl 17%", "motion": "bends BS₄O₁₂Cl₄ groups"}, {"frequency_cm-1": 330, "symmetry": "A″ (∥ b)", "relative_intensity": 0, "raman_active": true, "kinetic_energy": "O 72%", "motion": "bends BS₄O₁₂Cl₄ groups"}, {"frequency_cm-1": 330, "symmetry": "A′ (⊥ b)", "relative_intensity": 0, "raman_active": true, "kinetic_energy": "O 71%", "motion": "bends BS₄O₁₂Cl₄ groups"}, {"frequency_cm-1": 334, "symmetry": "A′ (⊥ b)", "relative_intensity": 0, "raman_active": true, "kinetic_energy": "O 75%", "motion": "bends BS₄O₁₂Cl₄ groups"}, {"frequency_cm-1": 335, "symmetry": "A″ (∥ b)", "relative_intensity": 0, "raman_active": true, "kinetic_energy": "O 73%", "motion": "bends BS₄O₁₂Cl₄ groups"}, {"frequency_cm-1": 350, "symmetry": "A′ (⊥ b)", "relative_intensity": 0, "raman_active": true, "kinetic_energy": "O 72%", "motion": "bends BS₄O₁₂Cl₄ groups"}, {"frequency_cm-1": 351, "symmetry": "A″ (∥ b)", "relative_intensity": 0, "raman_active": true, "kinetic_energy": "O 74%", "motion": "bends BS₄O₁₂Cl₄ groups"}, {"frequency_cm-1": 359, "symmetry": "A′ (⊥ b)", "relative_intensity": 1, "raman_active": true, "kinetic_energy": "O 76%", "motion": "bends BS₄O₁₂Cl₄ groups"}, {"frequency_cm-1": 359, "symmetry": "A″ (∥ b)", "relative_intensity": 0, "raman_active": true, "kinetic_energy": "O 76%", "motion": "bends BS₄O₁₂Cl₄ groups"}, {"frequency_cm-1": 379, "symmetry": "A′ (⊥ b)", "relative_intensity": 2, "raman_active": true, "kinetic_energy": "O 56%, Cl 35%", "motion": "bends BS₄O₁₂Cl₄ groups"}, {"frequency_cm-1": 381, "symmetry": "A″ (∥ b)", "relative_intensity": 0, "raman_active": true, "kinetic_energy": "O 56%, Cl 36%", "motion": "bends BS₄O₁₂Cl₄ groups"}, {"frequency_cm-1": 390, "symmetry": "A″ (∥ b)", "relative_intensity": 0, "raman_active": true, "kinetic_energy": "O 49%, Cl 46%", "motion": "bends BS₄O₁₂Cl₄ groups"}, {"frequency_cm-1": 392, "symmetry": "A′ (⊥ b)", "relative_intensity": 0, "raman_active": true, "kinetic_energy": "O 50%, Cl 44%", "motion": "bends BS₄O₁₂Cl₄ groups"}, {"frequency_cm-1": 398, "symmetry": "A″ (∥ b)", "relative_intensity": 0, "raman_active": true, "kinetic_energy": "Cl 53%, O 41%", "motion": "bends BS₄O₁₂Cl₄ groups"}, {"frequency_cm-1": 399, "symmetry": "A′ (⊥ b)", "relative_intensity": 1, "raman_active": true, "kinetic_energy": "Cl 52%, O 41%", "motion": "bends BS₄O₁₂Cl₄ groups"}, {"frequency_cm-1": 408, "symmetry": "A′ (⊥ b)", "relative_intensity": 0, "raman_active": true, "kinetic_energy": "Cl 58%, O 37%"}, {"frequency_cm-1": 408, "symmetry": "A″ (∥ b)", "relative_intensity": 0, "raman_active": true, "kinetic_energy": "Cl 57%, O 38%"}, {"frequency_cm-1": 423, "symmetry": "A′ (⊥ b)", "relative_intensity": 5, "raman_active": true, "kinetic_energy": "O 46%, Cl 42%", "motion": "bends BS₄O₁₂Cl₄ groups"}, {"frequency_cm-1": 425, "symmetry": "A″ (∥ b)", "relative_intensity": 0, "raman_active": true, "kinetic_energy": "O 48%, Cl 40%", "motion": "bends BS₄O₁₂Cl₄ groups"}, {"frequency_cm-1": 438, "symmetry": "A″ (∥ b)", "relative_intensity": 3, "raman_active": true, "kinetic_energy": "O 71%, Cl 17%", "motion": "bends BS₄O₁₂Cl₄ groups"}, {"frequency_cm-1": 439, "symmetry": "A′ (⊥ b)", "relative_intensity": 0, "raman_active": true, "kinetic_energy": "O 69%, Cl 18%", "motion": "bends BS₄O₁₂Cl₄ groups"}, {"frequency_cm-1": 485, "symmetry": "A″ (∥ b)", "relative_intensity": 5, "raman_active": true, "kinetic_energy": "O 71%, S 19%", "motion": "bends BS₄O₁₂Cl₄ groups"}, {"frequency_cm-1": 486, "symmetry": "A′ (⊥ b)", "relative_intensity": 6, "raman_active": true, "kinetic_energy": "O 71%, S 19%", "motion": "bends BS₄O₁₂Cl₄ groups"}, {"frequency_cm-1": 491, "symmetry": "A′ (⊥ b)", "relative_intensity": 0, "raman_active": true, "kinetic_energy": "O 70%, S 18%", "motion": "bends BS₄O₁₂Cl₄ groups"}, {"frequency_cm-1": 492, "symmetry": "A″ (∥ b)", "relative_intensity": 0, "raman_active": true, "kinetic_energy": "O 72%, S 17%", "motion": "bends BS₄O₁₂Cl₄ groups"}, {"frequency_cm-1": 507, "symmetry": "A′ (⊥ b)", "relative_intensity": 12, "raman_active": true, "kinetic_energy": "O 66%, S 27%", "motion": "bends BS₄O₁₂Cl₄ groups"}, {"frequency_cm-1": 515, "symmetry": "A″ (∥ b)", "relative_intensity": 0, "raman_active": true, "kinetic_energy": "O 66%, S 26%", "motion": "bends BS₄O₁₂Cl₄ groups"}, {"frequency_cm-1": 531, "symmetry": "A″ (∥ b)", "relative_intensity": 0, "raman_active": true, "kinetic_energy": "O 77%, S 22%", "motion": "bends BS₄O₁₂Cl₄ groups"}, {"frequency_cm-1": 534, "symmetry": "A′ (⊥ b)", "relative_intensity": 2, "raman_active": true, "kinetic_energy": "O 78%, S 21%", "motion": "bends BS₄O₁₂Cl₄ groups"}, {"frequency_cm-1": 554, "symmetry": "A′ (⊥ b)", "relative_intensity": 18, "raman_active": true, "kinetic_energy": "O 62%, S 32%", "motion": "bends BS₄O₁₂Cl₄ groups"}, {"frequency_cm-1": 556, "symmetry": "A″ (∥ b)", "relative_intensity": 1, "raman_active": true, "kinetic_energy": "O 62%, S 32%", "motion": "bends BS₄O₁₂Cl₄ groups"}, {"frequency_cm-1": 565, "symmetry": "A″ (∥ b)", "relative_intensity": 1, "raman_active": true, "kinetic_energy": "O 63%, S 30%", "motion": "bends BS₄O₁₂Cl₄ groups"}, {"frequency_cm-1": 566, "symmetry": "A′ (⊥ b)", "relative_intensity": 0, "raman_active": true, "kinetic_energy": "O 61%, S 32%", "motion": "bends BS₄O₁₂Cl₄ groups"}, {"frequency_cm-1": 584, "symmetry": "A′ (⊥ b)", "relative_intensity": 11, "raman_active": true, "kinetic_energy": "S 50%, O 44%", "motion": "bends BS₄O₁₂Cl₄ groups"}, {"frequency_cm-1": 594, "symmetry": "A″ (∥ b)", "relative_intensity": 8, "raman_active": true, "kinetic_energy": "S 48%, O 45%", "motion": "bends BS₄O₁₂Cl₄ groups"}, {"frequency_cm-1": 602, "symmetry": "A′ (⊥ b)", "relative_intensity": 16, "raman_active": true, "kinetic_energy": "S 53%, O 42%"}, {"frequency_cm-1": 609, "symmetry": "A′ (⊥ b)", "relative_intensity": 57, "raman_active": true, "kinetic_energy": "O 59%, S 36%", "motion": "bends BS₄O₁₂Cl₄ groups"}, {"frequency_cm-1": 609, "symmetry": "A″ (∥ b)", "relative_intensity": 16, "raman_active": true, "kinetic_energy": "O 49%, S 48%"}, {"frequency_cm-1": 615, "symmetry": "A″ (∥ b)", "relative_intensity": 5, "raman_active": true, "kinetic_energy": "O 60%, S 33%", "motion": "bends BS₄O₁₂Cl₄ groups"}, {"frequency_cm-1": 634, "symmetry": "A′ (⊥ b)", "relative_intensity": 2, "raman_active": true, "kinetic_energy": "O 49%, S 46%", "motion": "bends BS₄O₁₂Cl₄ groups"}, {"frequency_cm-1": 636, "symmetry": "A″ (∥ b)", "relative_intensity": 18, "raman_active": true, "kinetic_energy": "S 53%, O 42%"}, {"frequency_cm-1": 648, "symmetry": "A′ (⊥ b)", "relative_intensity": 15, "raman_active": true, "kinetic_energy": "O 70%, S 26%", "motion": "bends BS₄O₁₂Cl₄ groups"}, {"frequency_cm-1": 654, "symmetry": "A″ (∥ b)", "relative_intensity": 0, "raman_active": true, "kinetic_energy": "O 68%, S 28%", "motion": "bends BS₄O₁₂Cl₄ groups"}, {"frequency_cm-1": 671, "symmetry": "A′ (⊥ b)", "relative_intensity": 3, "raman_active": true, "kinetic_energy": "O 68%, S 31%", "motion": "stretches B–O symmetrically"}, {"frequency_cm-1": 672, "symmetry": "A″ (∥ b)", "relative_intensity": 0, "raman_active": true, "kinetic_energy": "O 65%, S 34%", "motion": "stretches B–O symmetrically"}, {"frequency_cm-1": 884, "symmetry": "A′ (⊥ b)", "relative_intensity": 2, "raman_active": true, "kinetic_energy": "O 44%, B 31%, S 24%", "motion": "stretches S–O"}, {"frequency_cm-1": 888, "symmetry": "A″ (∥ b)", "relative_intensity": 0, "raman_active": true, "kinetic_energy": "O 40%, B 37%, S 23%"}, {"frequency_cm-1": 906, "symmetry": "A″ (∥ b)", "relative_intensity": 22, "raman_active": true, "kinetic_energy": "O 72%, S 20%", "motion": "stretches S–O"}, {"frequency_cm-1": 906, "symmetry": "A′ (⊥ b)", "relative_intensity": 28, "raman_active": true, "kinetic_energy": "O 71%, S 19%", "motion": "stretches S–O"}, {"frequency_cm-1": 910, "symmetry": "A′ (⊥ b)", "relative_intensity": 16, "raman_active": true, "kinetic_energy": "O 65%, S 20%", "motion": "stretches S–O"}, {"frequency_cm-1": 912, "symmetry": "A″ (∥ b)", "relative_intensity": 2, "raman_active": true, "kinetic_energy": "O 63%, S 20%, B 17%", "motion": "stretches S–O"}, {"frequency_cm-1": 935, "symmetry": "A′ (⊥ b)", "relative_intensity": 100, "raman_active": true, "kinetic_energy": "O 57%, B 39%", "motion": "stretches B–O antisymmetrically"}, {"frequency_cm-1": 944, "symmetry": "A″ (∥ b)", "relative_intensity": 22, "raman_active": true, "kinetic_energy": "O 66%, B 28%"}, {"frequency_cm-1": 967, "symmetry": "A″ (∥ b)", "relative_intensity": 56, "raman_active": true, "kinetic_energy": "B 63%, O 35%", "motion": "stretches B–O antisymmetrically"}, {"frequency_cm-1": 970, "symmetry": "A′ (⊥ b)", "relative_intensity": 65, "raman_active": true, "kinetic_energy": "B 59%, O 39%", "motion": "stretches B–O antisymmetrically"}, {"frequency_cm-1": 983, "symmetry": "A′ (⊥ b)", "relative_intensity": 21, "raman_active": true, "kinetic_energy": "B 60%, O 38%", "motion": "stretches B–O antisymmetrically"}, {"frequency_cm-1": 985, "symmetry": "A″ (∥ b)", "relative_intensity": 13, "raman_active": true, "kinetic_energy": "B 61%, O 37%", "motion": "stretches B–O antisymmetrically"}, {"frequency_cm-1": 1054, "symmetry": "A′ (⊥ b)", "relative_intensity": 3, "raman_active": true, "kinetic_energy": "O 88%", "motion": "stretches S–O"}, {"frequency_cm-1": 1055, "symmetry": "A″ (∥ b)", "relative_intensity": 1, "raman_active": true, "kinetic_energy": "O 89%", "motion": "stretches S–O"}, {"frequency_cm-1": 1196, "symmetry": "A′ (⊥ b)", "relative_intensity": 13, "raman_active": true, "kinetic_energy": "O 72%, S 25%", "motion": "stretches S–O symmetrically"}, {"frequency_cm-1": 1201, "symmetry": "A″ (∥ b)", "relative_intensity": 1, "raman_active": true, "kinetic_energy": "O 72%, S 26%", "motion": "stretches S–O symmetrically"}, {"frequency_cm-1": 1205, "symmetry": "A′ (⊥ b)", "relative_intensity": 13, "raman_active": true, "kinetic_energy": "O 71%, S 26%", "motion": "stretches S–O symmetrically"}, {"frequency_cm-1": 1205, "symmetry": "A″ (∥ b)", "relative_intensity": 23, "raman_active": true, "kinetic_energy": "O 70%, S 27%", "motion": "stretches S–O symmetrically"}, {"frequency_cm-1": 1207, "symmetry": "A′ (⊥ b)", "relative_intensity": 39, "raman_active": true, "kinetic_energy": "O 71%, S 26%", "motion": "stretches S–O symmetrically"}, {"frequency_cm-1": 1209, "symmetry": "A″ (∥ b)", "relative_intensity": 0, "raman_active": true, "kinetic_energy": "O 70%, S 27%", "motion": "stretches S–O symmetrically"}, {"frequency_cm-1": 1216, "symmetry": "A″ (∥ b)", "relative_intensity": 1, "raman_active": true, "kinetic_energy": "O 70%, S 29%", "motion": "stretches S–O symmetrically"}, {"frequency_cm-1": 1220, "symmetry": "A′ (⊥ b)", "relative_intensity": 2, "raman_active": true, "kinetic_energy": "O 70%, S 30%", "motion": "stretches S–O symmetrically"}, {"frequency_cm-1": 1380, "symmetry": "A′ (⊥ b)", "relative_intensity": 11, "raman_active": true, "kinetic_energy": "O 55%, S 45%", "motion": "stretches S–O antisymmetrically"}, {"frequency_cm-1": 1383, "symmetry": "A″ (∥ b)", "relative_intensity": 10, "raman_active": true, "kinetic_energy": "O 55%, S 45%", "motion": "stretches S–O antisymmetrically"}, {"frequency_cm-1": 1385, "symmetry": "A′ (⊥ b)", "relative_intensity": 41, "raman_active": true, "kinetic_energy": "O 55%, S 45%", "motion": "stretches S–O antisymmetrically"}, {"frequency_cm-1": 1389, "symmetry": "A′ (⊥ b)", "relative_intensity": 11, "raman_active": true, "kinetic_energy": "O 55%, S 45%", "motion": "stretches S–O antisymmetrically"}, {"frequency_cm-1": 1390, "symmetry": "A″ (∥ b)", "relative_intensity": 2, "raman_active": true, "kinetic_energy": "O 55%, S 45%", "motion": "stretches S–O antisymmetrically"}, {"frequency_cm-1": 1400, "symmetry": "A″ (∥ b)", "relative_intensity": 40, "raman_active": true, "kinetic_energy": "O 55%, S 45%", "motion": "stretches S–O antisymmetrically"}, {"frequency_cm-1": 1408, "symmetry": "A′ (⊥ b)", "relative_intensity": 16, "raman_active": true, "kinetic_energy": "O 55%, S 45%", "motion": "stretches S–O antisymmetrically"}, {"frequency_cm-1": 1414, "symmetry": "A″ (∥ b)", "relative_intensity": 6, "raman_active": true, "kinetic_energy": "O 55%, S 45%", "motion": "stretches S–O antisymmetrically"}]}, "ground_state": {"method": "r²SCAN", "program": "dft", "energy_above_hull_meV_per_atom": 5, "magnetic_order": "none"}, "notes_on_the_results": {"notes": ["The Born charges, as means over directions and each element's atoms, are 1.34 for K, 2.61 for B, 3.14 for S, −0.47 for Cl and −1.22 for O. A line's dipole needn't follow from the mean Born charges, since their principal values run from 2.48 to 3.98 for S, from −1.24 to −0.04 for Cl and from −3.05 to −0.66 for O.", "The lowest vibration at Γ, at 8i cm⁻¹, is too near zero to tell whether the crystal would distort."]}, "run_times": {"this_property": ["r²SCAN DFPT Γ-point phonons, permittivity and Born charges with their ground state (44 atoms, 12 k-points, further k-points of its own for the field's response): 5.8 min on 16 vCPUs (Intel Xeon)."]}}